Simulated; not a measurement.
{"formula": "Ag2Cu2TeO6", "space_group": "C2/m", "property": "surface energy and band edges", "of": {"face": "(0 1 0)", "termination": "AgCuO2, with TeO2 at 1.46 Å beneath it as cut"}, "method": {"name": "r²SCAN on a slab, with HSE06 for the band edges that are marked so", "program": "dft", "known_error": "Magnets with a gap are untested, and on ten faces of other crystals ionisation energies were on average 0.8 eV too low in r²SCAN and 0.4 eV off in HSE06, and up to 1.7 and 1.1 too low."}, "notes": ["The slab was started in the crystal's magnetic order, and no other was tried at the face.", "The band edges are the crystal's own, and leave out the face's states in the gap.", "The moments are sizes, for each element's outermost atoms, however deep those lie. Each is within a sphere whose radius is about 0.4 of its atom's shortest bond, so a change in that bond at the face changes the value by that alone.", "The cut breaks 11.6 Cu–O (1.99 Å) bonds per nm², besides 5.8 Ag–Ag (3.13 Å) contacts, for the two new faces together.", "The slab's atoms weren't shaken in DFT, so any distortion that orders the orbitals at the face may have been missed. In our tests with a U on six faces whose ions have a choice of orbitals, shaking lowered two surface energies, by 12 and 23%.", "The slab is bare and stoichiometric. A learned potential (PET-OMat) chose its cut and starting positions, from which r²SCAN relaxed it, with its middle held. A reconstruction may have been missed.", "The values leave out spin–orbit coupling.", "The remaining notes are on the crystal's structure and ground state.", "r²SCAN binds monovalent Cu in oxides too weakly against divalent Cu and the metal, by about 0.1 eV for each Cu atom in our test against measurement. So it makes Cu₂O unstable against CuO and Cu, though the real one is stable.", "r²SCAN can choose the wrong magnetic order, or give one to a crystal that really has none."], "caution": "Some of these results are doubtful; see the notes after them.", "structure": {"cell": {"a": 5.617, "b": 8.763, "c": 6.17, "beta": 83.73}, "sites": [["Ag", "4g", 0, 0.1716, 0], ["Cu", "4h", 0, 0.336, 0.5], ["Te", "2c", 0, 0, 0.5], ["O", "4i", 0.2973, 0, 0.6391], ["O", "8j", 0.1319, 0.1645, 0.3132]], "relaxed_in": "r²SCAN", "starting_structure": "a calculated one, made by putting other elements into a structure from the Materials Project or the Crystallography Open Database and relaxing it with the learned potential PET-OMat", "slab": {"atoms": 110, "thickness_A": 21.9, "surface_cell": {"a": 8.79, "b": 7.88, "gamma": 84.6}}}, "values": {"surface_energy_J_per_m2": 0.84, "ionisation_energy_eV": 5.52, "electron_affinity_eV": 4.53, "ionisation_energy_hse06_eV": 6.3, "electron_affinity_hse06_eV": 4.01, "gap_at_face_eV": 0.36, "empty_surface_states_below_conduction_bottom_eV": 0.63, "tensile_surface_stress_averaged_over_directions_N_per_m": -0.2, "outer_atoms_move_out_from_slab_middle_A": {"Cu": -0.42, "O": -0.07, "Ag": -0.15}, "moment_within_spheres_of_topmost_atoms_μB": {"Cu": 0.51}, "their_moment_within_spheres_in_the_crystal_μB": {"Cu": 0.65}}, "ground_state": {"method": "r²SCAN", "program": "dft", "energy_above_hull_meV_per_atom": 11, "magnetic_order": "antiferromagnetic"}, "notes_on_the_results": {"notes": ["Relaxing forms new Cu–O bonds of 1.84 Å in place of severed ones.", "It moves Cu atoms by up to 1.1 Å, so the values are of a face that has rearranged, and may no longer end as it was cut.", "The remaining notes are on the crystal's structure and ground state.", "Without a U, the gap in r²SCAN of a compound with moments on an open d shell can be several times too narrow."]}, "run_times": {"this_property": ["The learned potential PET-OMat, first guess at the structure, which DFT may not use (22 atoms): 10 s on 4 vCPUs (Intel Xeon).", "The learned potential PET-OMat, screening and relaxations of candidate slabs, 4 runs: from 70 s (at most 96 atoms, 1 face) to 5.5 min (at most 171 atoms, 6 faces) on 16 vCPUs (Intel Xeon), summing to 12 min.", "r²SCAN relaxation in a fixed cell, 6 runs (spin-polarised, cell with vacuum): from 64 s (66 atoms, 6 k-points, 6 steps) to 3.1 min (110 atoms, 9 k-points, 4 steps) on 16 vCPUs (AMD EPYC), summing to 12 min.", "r²SCAN single point, 12 runs (spin-polarised): from 19 s (22 atoms, 108 k-points) to 4.0 min (110 atoms, 16 k-points, cell with vacuum) on 16 vCPUs (AMD EPYC), summing to 16 min.", "r²SCAN single point with band energies, 4 runs (spin-polarised): from 9 s (22 atoms, 24 k-points, bands at 1 k-point) to 8.7 min (110 atoms, 16 k-points, bands at 20 k-points, cell with vacuum) on 16 vCPUs (AMD EPYC), summing to 18 min.", "HSE06 single point with band energies (22 atoms, 24 k-points, bands at 3 k-points, spin-polarised): 52 s on 16 vCPUs (AMD EPYC).", "HSE06 single point, 3 runs (spin-polarised, cell with vacuum): from 3.8 min (44 atoms, 8 k-points) to 11 min (66 atoms, 6 k-points) on 16 vCPUs (AMD EPYC), summing to 26 min.", "Together these used 23 vCPU-hours.", "These runs were for 3 cuts of its faces together."]}}